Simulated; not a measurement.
{"formula": "Mn3ZnC", "space_group": "Pm-3m", "property": "surface energy and work function", "of": {"face": "(1 0 0)", "terminations": ["MnZn, with Mn2C at 1.99 Å beneath it as cut", "Mn2C, with MnZn at 1.99 Å beneath it as cut"]}, "method": {"name": "r²SCAN on a slab", "program": "dft", "known_error": "In our r²SCAN tests on four faces of Fe and Ni, work functions were 0.25 to 1.0 eV too low, and Fe's mean surface energy matched measurement; other magnets' are untested."}, "notes": ["The slab was started in the crystal's magnetic order, and no other was tried at the face.", "The surface stress is rough: in our test on one face of a metal, it went from 0.8 to 1.9 N/m with the mesh and the thickness.", "The moments are sizes, for each element's outermost atoms, however deep those lie. Each is within a sphere whose radius is about 0.4 of its atom's shortest bond, so a change in that bond at the face changes the value by that alone.", "The cut breaks 25.4 Mn–Mn (2.81 Å), 25.4 Mn–Zn (2.81 Å) and 6.3 Mn–C (1.99 Å) bonds per nm², for the two new faces together.", "The slab's two sides differ, so its energy and stress are their means, and any pair of numbers is in the order of the terminations.", "The slab is bare and stoichiometric. A learned potential (PET-OMat) chose its cut and starting positions, from which r²SCAN relaxed it, with its middle held. A reconstruction may have been missed, and no other thickness was tried.", "The remaining notes are on the crystal's structure and ground state.", "A non-collinear magnetic order, of which none was calculated, may be lower.", "r²SCAN can give a metal moments that are too large, or that the real one lacks, and can choose the wrong order.", "r²SCAN's large moments on Mn made several metals' volumes over 5% too large in our tests."], "caution": "The crystal's structure or ground state is in some doubt; see the notes after the results.", "values": {"mean_surface_energy_J_per_m2": 1.68, "work_function_eV": [4.05, 4.23], "mean_tensile_surface_stress_averaged_over_directions_N_per_m": 1.6, "outer_atoms_move_out_from_slab_middle_A": [{"Mn": 0.04, "Zn": -0.23}, {"Mn": -0.04, "C": 0.09}], "moment_within_spheres_of_topmost_atoms_μB": [{"Mn": 3.58}, {"Mn": 3.19}], "their_moment_within_spheres_in_the_crystal_μB": [{"Mn": 3.05}, {"Mn": 3.05}]}, "structure": {"cell": {"a": 3.97}, "sites": [["Mn", "3c", 0, 0.5, 0.5], ["Zn", "1a", 0, 0, 0], ["C", "1b", 0.5, 0.5, 0.5]], "relaxed_in": "r²SCAN", "starting_structure": "a calculated one from the Materials Project", "slab": {"atoms": 15, "thickness_A": 11.9, "surface_cell": {"a": 3.97, "b": 3.97, "gamma": 90.0}}}, "ground_state": {"method": "r²SCAN", "program": "dft", "energy_above_hull_meV_per_atom": 0, "magnetic_order": "ferromagnetic", "kind_of_order_is_decided_in_this_method": false}, "notes_on_the_results": {"notes": ["The remaining notes are on the crystal's structure and ground state.", "The magnetic order is undecided, since the lowest states are too close to rank with confidence."]}, "run_times": {"this_property": ["The learned potential PET-OMat, first guess at the structure, which DFT may not use (5 atoms): 7 s on 4 vCPUs (Intel Xeon).", "The learned potential PET-OMat, screening and relaxations of candidate slabs, 3 runs (at most 96 atoms): from 24 s (1 face) to 1.8 min (7 faces) on 16 vCPUs, summing to 2.9 min.", "r²SCAN relaxation in a fixed cell (15 atoms, 100 k-points, spin-polarised, cell with vacuum, 5 steps): 91 s on 4 vCPUs (Intel Xeon 6975P-C).", "r²SCAN relaxation in a fixed cell, 4 runs (spin-polarised, cell with vacuum): from 44 s (25 atoms, 49 k-points, 5 steps) to 2.5 min (50 atoms, 28 k-points, 5 steps) on 16 vCPUs (Intel Xeon), summing to 5.5 min.", "r²SCAN single point, 4 runs (spin-polarised): from 18 s (5 atoms, 3,332 k-points) to 2.8 min (15 atoms, 196 k-points, cell with vacuum) on 4 vCPUs, summing to 4.8 min.", "r²SCAN single point, 5 runs (spin-polarised): from 25 s (25 atoms, 100 k-points, cell with vacuum) to 5.7 min (50 atoms, 60 k-points, cell with vacuum) on 16 vCPUs, summing to 10 min.", "Together these used 5.4 vCPU-hours.", "These runs were for 5 cuts of its faces together."]}}